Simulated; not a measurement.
{"formula": "NaCuZrTeSe2", "space_group": "Cmcm", "property": "band gap", "method": {"name": "HSE06, without phonons or spin–orbit coupling, but for the values that name the coupling", "program": "dft", "known_error": "In our tests on nine compounds of Cu with an early transition metal, HSE06 was usually too wide, by 0.3 eV on average, and in two such oxides of Ag it was within 0.25."}, "notes": ["The change that spin–orbit coupling makes to the gap is from HSE06 made self-consistent with it.", "Coordinates of k are in the reciprocal axes of the conventional cell.", "The remaining notes are on the crystal's structure and ground state.", "r²SCAN puts Cu's and Ag's filled d levels too high, so such a compound's gap is typically 0.6 to 1.1 eV too narrow, and can close."], "caution": "Some of these results are doubtful; see the notes after them.", "structure": {"cell": {"a": 3.901, "b": 14.154, "c": 10.562}, "sites": [["Na", "4c", 0, 0.2184, 0.25], ["Cu", "4c", 0, 0.5238, 0.25], ["Zr", "4a", 0, 0, 0], ["Te", "4c", 0, 0.9039, 0.25], ["Se", "8f", 0, 0.3763, 0.5662]], "relaxed_in": "r²SCAN", "starting_structure": "a calculated one from the Open Quantum Materials Database"}, "values": {"band_gap_eV": 0.33, "gap_type": "direct", "valence_top_at": "zone-boundary point k = (0, 1, 0)", "conduction_bottom_at": "zone-boundary point k = (0, 1, 0)", "least_direct_gap_eV": 0.33, "band_gap_with_spin_orbit_eV": 0.26, "least_direct_gap_with_spin_orbit_eV": 0.26}, "ground_state": {"method": "r²SCAN", "program": "dft", "energy_above_hull_meV_per_atom": 18, "band_gap_eV": 0.0, "band_gap_with_spin_orbit_eV": 0.0, "magnetic_order": "none"}, "notes_on_the_results": {"notes": ["The conduction bands are as low at Γ, to within 0.01 eV.", "In so narrow a gap the coupling may have inverted the bands, which this calculation doesn't check.", "The remaining notes are on the crystal's structure and ground state.", "Spin–orbit coupling takes the ground state's density of states at the Fermi level from 0.05 to 0.07 per eV per atom."]}, "run_times": {"this_property": ["HSE06 single point with band energies, 7 runs (12 atoms): from 23 s to 86 s (both of those: 81 k-points, bands at 5 k-points) on 16 vCPUs, summing to 5.1 min.", "HSE06 single point, 3 runs (12 atoms): from 13 s (48 k-points) to 48 s (81 k-points) on 16 vCPUs, summing to 83 s.", "HSE06+SOC single point (12 atoms, 48 k-points): 7.2 min on 16 vCPUs (Intel Xeon).", "HSE06+SOC single point with band energies (12 atoms, 48 k-points, bands at 4 k-points): 5.5 min on 32 vCPUs (Intel Xeon).", "Together these used 6.6 vCPU-hours."]}}